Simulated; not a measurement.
{"formula": "TaNbW14", "space_group": "Cmmm", "property": "electric field gradients and quadrupole couplings", "method": {"name": "r²SCAN", "program": "dft", "known_error": "In our tests on 74 crystals, 83 quadrupole couplings of various elements lay typically 10% from the measured ones, and within 25% four times in five, though small ones can be far off."}, "notes": ["The gradients are for atoms at rest. Vzz is the tensor's principal value of largest size. A coupling is the size of eQVzz/h, for the isotope's tabulated quadrupole moment Q (Stone, IAEA, INDC(NDS)-0833, 2021). A site's number counts its element's sites in the structure's order.", "Spin–orbit coupling is left out, which can move the gradients at and beside Ta and W. In our tests it moved some heavy elements' by next to nothing, and Bi's in Bi₂Se₃ by over half.", "We haven't compared a gradient at W1, W2, W3, W4, W5 and W6 with measurement, so the known error doesn't cover it."], "caution": "Some of these results are doubtful; see the notes after them.", "values": {"sites": {"Ta": {"Vzz_1e21_V_per_m2": -3.82, "asymmetry": 0.63, "isotope": "181Ta", "quadrupole_coupling_size_MHz": 293, "highest_NQR_line_MHz": 60.2}, "Nb": {"Vzz_1e21_V_per_m2": -1.51, "asymmetry": 0.64, "Vzz_axis": "along a", "isotope": "93Nb", "quadrupole_coupling_size_MHz": 11.7, "highest_NQR_line_MHz": 1.88}, "W1": {"Vzz_1e21_V_per_m2": -2.25, "asymmetry": 0.45}, "W2": {"Vzz_1e21_V_per_m2": -1.97, "asymmetry": 0.04}, "W3": {"Vzz_1e21_V_per_m2": 6.63, "asymmetry": 0.03}, "W4": {"Vzz_1e21_V_per_m2": -3.09, "asymmetry": 0.31}, "W5": {"Vzz_1e21_V_per_m2": 2.16, "asymmetry": 0.16}, "W6": {"Vzz_1e21_V_per_m2": 3.52, "asymmetry": 0.73}}}, "structure": {"cell": {"a": 6.362, "b": 9.002, "c": 9.006}, "sites": [["Ta", "2a", 0, 0, 0], ["Nb", "2b", 0.5, 0, 0], ["W", "2c", 0.5, 0, 0.5], ["W", "2d", 0, 0, 0.5], ["W", "4e", 0.25, 0.25, 0], ["W", "4f", 0.25, 0.25, 0.5], ["W", "8n", 0, 0.2496, 0.2514], ["W", "8o", 0.2502, 0, 0.2542]], "relaxed_in": "r²SCAN", "starting_structure": "a calculated one from the Alexandria database"}, "ground_state": {"method": "r²SCAN", "program": "dft", "energy_above_hull_meV_per_atom": 3, "magnetic_order": "none"}, "notes_on_the_results": {"notes": ["At Nb, a coarser mesh of k-points changes the gradient by 11%.", "By Löwdin's projections, Nb's d orbitals hold 4.37 electrons, and dxy + dx²−y² − (dxz + dyz)/2 − dz² is −0.01, with z along the axis of Vzz. These counts move charge from anions to cations, so they compare only between sites with like neighbours, and to about 0.03 electron. A positive imbalance makes Vzz more positive, but uneven p orbitals, which aren't counted, often outweigh it.", "At Ta, W1, W2, W3, W4, W5 and W6, a coarser mesh of k-points may change the gradient by up to a quarter, or by 0.04 × 10²¹ V/m² where it is small."]}, "run_times": {"this_property": ["r²SCAN single point with electric field gradients, 2 runs (16 atoms): 15 s (400 k-points) and 22 s (768 k-points) on 16 vCPUs (AMD EPYC).", "r²SCAN single point (16 atoms, 864 k-points): 28 s on 16 vCPUs (AMD EPYC).", "Together these used 17 vCPU-minutes."]}}